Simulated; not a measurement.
{"formula": "Cr(BF4)2", "space_group": "C2/c", "property": "band gap", "method": {"name": "HSE06, without phonons or spin–orbit coupling", "program": "dft", "known_error": "In our tests on 44 magnetic insulators of 3d metals, HSE06 missed the measured gap, mostly an edge of absorption, by 0.7 eV on average, and was usually too wide."}, "notes": ["The least direct gap is taken within one spin.", "HSE06's band edges were sought on its k-mesh, at points where the ground state's bands lie at or near their edges, and where its own levels pointed to a narrower gap. So a place that symmetry doesn't fix is usually taken from those bands, and is only rough.", "Excitations within a partly filled d shell can absorb light far below this gap.", "Coordinates of k are in the reciprocal axes of the conventional cell.", "The remaining notes are on the crystal's structure and ground state.", "r²SCAN+U can choose the wrong magnetic order, or give one to a crystal that really has none."], "caution": "The crystal's structure or ground state is in some doubt; see the notes after the results.", "structure": {"cell": {"a": 9.441, "b": 6.618, "c": 9.23, "beta": 112.28}, "sites": [["Cr", "4e", 0, 0.2423, 0.25], ["B", "8f", 0.1963, 0.0189, 0.5624], ["F", "8f", 0.1377, 0.1749, 0.617], ["F", "8f", 0.1431, 0.0323, 0.3941], ["F", "8f", 0.1387, 0.4634, 0.3795], ["F", "8f", 0.1591, 0.1683, 0.1026]], "relaxed_in": "r²SCAN+U (U = 1 eV on Cr)", "starting_structure": "a calculated one from the Alexandria database"}, "values": {"band_gap_eV": 4.28, "gap_type": "indirect, but nearly direct", "valence_top_at": "Γ", "conduction_bottom_at": "near k = (0, 0.42, 0)", "least_direct_gap_eV": 4.3, "least_direct_gap_at": "Γ", "sizes_of_the_largest_moments_within_atomic_spheres_μB": {"Cr": 3.21}}, "ground_state": {"method": "r²SCAN+U", "program": "dft", "energy_above_hull_meV_per_atom": 11, "band_gap_eV": 2.19, "magnetic_order": "ferromagnetic", "kind_of_order_is_decided_in_this_method": false}, "notes_on_the_results": {"notes": ["Both edges belong to the majority spin.", "The remaining notes are on the crystal's structure and ground state.", "The crystal lies 11 meV per atom above another structure of this formula, one from our own calculations in space group C2/m.", "The magnetic order is undecided, since the lowest states are too close to rank with confidence.", "The gap depends on the order: in r²SCAN+U and on the same k-points, another state, with opposed spins and no net moment, has a gap that is 0.08 eV wider."]}, "run_times": {"this_property": ["HSE06 single point with band energies (22 atoms, 30 k-points, bands at 5 k-points, spin-polarised): 52 s on 16 vCPUs (AMD EPYC)."]}}